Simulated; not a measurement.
{"formula": "Al4C2SeS", "space_group": "I-4", "property": "point defect", "of": {"defect": "interstitial H"}, "method": {"name": "HSE06 supercell at one k-point, with the atoms held where r²SCAN left them after a search in PBEsol, and corrected for its size", "program": "VASP 6.6.1, with our DFT code for the band gap and the permittivities, and pydefect 0.10.1 for the correction", "known_error": "Hydrogen's levels were 0.09 eV from measured ones on average in eight semiconductors."}, "notes": ["Charges from +1 to −1 were calculated, in a supercell of 64 atoms whose images lie 10.2 Å apart. There, at one mean-value k-point, away from Γ, VASP relaxed eleven defect structures with PBEsol, and then, with r²SCAN, the best at each charge that the defect held. A relaxation stops, often at its first step in the second functional, once it is predicted to gain under 4 meV more in the first or 8 meV in the second, and that gain is counted. One that runs out of steps may have up to 50 meV left. The size correction (after Kumagai and Oba) uses a static permittivity of 9.1 to 10.9 by axis.", "Only its likeliest places were calculated, so a lower one may have been missed. Only the nearest neighbours are listed, so longer bonds may be left out.", "The remaining notes are on the crystal's structure and ground state.", "The gap in r²SCAN is typically 20 to 30% too narrow, by our tests."], "values": {"host_band_gap_eV": 2.29, "stable_charges": [1, -1], "transition_levels": [{"charges": "+1/-1", "above_valence_band_eV": 1.86, "below_conduction_band_eV": 0.43}]}, "structure": {"cell": {"a": 5.099, "c": 9.741}, "sites": [["Al", "8g", 0.1685, 0.2448, 0.1273], ["C", "2a", 0, 0, 0], ["C", "2c", 0, 0.5, 0.25], ["Se", "2b", 0, 0, 0.5], ["S", "2d", 0, 0.5, 0.75]], "relaxed_in": "r²SCAN", "starting_structure": "a calculated one from the Open Quantum Materials Database"}, "ground_state": {"method": "r²SCAN", "program": "our DFT code", "energy_above_hull_meV_per_atom": 8, "magnetic_order": "none"}, "notes_on_the_results": {"notes": ["VASP then ran HSE06 on three of the defect's structures and on the perfect cell, with the atoms held. Those are the states that were stable in r²SCAN or might become so, and the hybrid hasn't tested any other charge. The valence-band top is the perfect cell's highest level, moved by r²SCAN's step from its k-point to the true top, and the gap of 2.3 eV is HSE06's by our DFT code.", "As the Fermi level rises through the gap, the defect's charge goes from +1 to −1. (+1/−1) lies 1.86 eV above the valence-band top and 0.43 eV below the conduction-band bottom. It takes more than one electron at once (negative U), and there the charge 0 lies 0.38 eV higher by a hydrogen-like estimate.", "Counting from the valence-band top, the study from r²SCAN's energies, in the same gap, has (+1/−1) at 1.87 eV.", "At a charge of +1, it has 1 C at 1.12 Å. At a charge of −1, it has 2 Al at 1.70 Å."]}, "run_times": {"this_property": ["Our DFT code, r²SCAN single point (8 atoms, 75 k-points): 5 s on 4 vCPUs (AMD EPYC).", "Our DFT code, HSE06 single point with band energies (8 atoms, 75 k-points, bands at 2 k-points): 40 s on 16 vCPUs (AMD EPYC).", "Our DFT code, r²SCAN single point with band energies (8 atoms, 128 k-points, bands at 4 k-points): 7 s on 4 vCPUs (AMD EPYC).", "Our DFT code, r²SCAN DFPT Γ-point phonons, permittivity and Born charges with their ground state (8 atoms, 128 k-points, further k-points of its own for the field's response): 23 s on 16 vCPUs (AMD EPYC).", "pydefect, finite-size charge corrections, 13 runs: 2 to 3 s each on 4 vCPUs, summing to 28 s.", "Its runs, timed or not, include those on the perfect crystal, and the semilocal search for the defect's structures."]}}